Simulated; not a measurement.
{"formula": "Ba2CdB6O12", "space_group": "R-3", "property": "electric field gradients and quadrupole couplings", "method": {"name": "r²SCAN", "program": "dft", "known_error": "In our tests on 74 crystals, 83 quadrupole couplings of various elements lay typically 10% from the measured ones, and within 25% four times in five, though small ones can be far off."}, "notes": ["The gradients are for atoms at rest. Vzz is the tensor's principal value of largest size. A coupling is the size of eQVzz/h, for the isotope's tabulated quadrupole moment Q (Stone, IAEA, INDC(NDS)-0833, 2021). A site's number counts its element's sites in the structure's order.", "The remaining notes are on the crystal's structure and ground state.", "The gap in r²SCAN is typically 20 to 30% too narrow, by our tests."], "values": {"sites": {"Ba": {"Vzz_1e21_V_per_m2": 9.22, "asymmetry": 0.0, "isotope": "137Ba", "quadrupole_coupling_size_MHz": 52.6, "highest_NQR_line_MHz": 26.3}, "Cd": {"Vzz_1e21_V_per_m2": -4.87, "asymmetry": 0.0}, "B": {"Vzz_1e21_V_per_m2": 2.57, "asymmetry": 0.64, "Vzz_axis": "along c", "isotope": "11B", "quadrupole_coupling_size_MHz": 2.52, "highest_NQR_line_MHz": 1.34}, "O1": {"Vzz_1e21_V_per_m2": -6.5, "asymmetry": 0.29, "isotope": "17O", "quadrupole_coupling_size_MHz": 4.02, "highest_NQR_line_MHz": 1.19}, "O2": {"Vzz_1e21_V_per_m2": 7.76, "asymmetry": 0.47, "isotope": "17O", "quadrupole_coupling_size_MHz": 4.81, "highest_NQR_line_MHz": 1.39}}}, "structure": {"cell": {"a": 7.161, "c": 17.268}, "sites": [["Ba", "6c", 0, 0, 0.2092], ["Cd", "3a", 0, 0, 0], ["B", "18f", 0.0478, 0.2187, 0.5861], ["O", "18f", 0.0008, 0.2488, 0.9141], ["O", "18f", 0.0455, 0.211, 0.4119]], "relaxed_in": "r²SCAN", "starting_structure": "a calculated one from the Materials Project"}, "ground_state": {"method": "r²SCAN", "program": "dft", "energy_above_hull_meV_per_atom": 0, "magnetic_order": "none"}, "notes_on_the_results": {"notes": ["By Löwdin's projections, B's p orbital along the axis of Vzz holds 0.54 electrons, and the two across it 0.63 each on average. These counts move charge from anions to cations, so they compare only between sites with like neighbours, and to about 0.03 electron. In our tests an imbalance of under 0.2 electron followed the gradient poorly."]}, "run_times": {"this_property": ["r²SCAN single point with electric field gradients (21 atoms, 162 k-points): 5 s on 16 vCPUs (AMD EPYC).", "r²SCAN single point (21 atoms, 162 k-points): 8 s on 16 vCPUs (AMD EPYC).", "Together these used 3.5 vCPU-minutes."]}}